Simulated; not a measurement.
{"material": "amorphous SiO₂/largely crystalline HfO₂ with an oxide layer of 75% Ge and 25% Mg", "family": "dipole layers between amorphous silica and largely crystalline hafnia", "design": {"dopant": "Mg", "codopant": "Ge", "share": 75}, "added_cations_1e14_per_cm2": {"Ge": 5.44, "Mg": 1.81}, "method": "Learned potentials made this structure. NEP89 quenched the two films, and PET-MAD relaxed them, and then, with every mass set to 25 u, melted the middle of the stack at 5000 K, held it at 3200 K for 4.5 ps, cooled it to 1400 K in 9 ps and then to 100 K, and relaxed it. r²SCAN at 500 eV (PAW, Γ point, dipole correction) then relaxed it for up to 12 steps, towards 0.12 eV/Å. Atoms tagged 0 stayed where the potentials put them, and those tagged 2 moved as one body. The undoped stacks' and crystalline oxides' values were calculated beforehand in the DFT code, with the same PAW files. A threshold shift is the vacuum step of a blank, which is the same stack with a layer of HfO₂, less this stack's.", "check_against_measurements": "This method missed its check: for six elements, differences between mean shifts were 0.32 V off, where 0.25 was allowed and predicting no change gives 0.44. That supports a large change's direction, and not its size. The other quantities are unchecked. No measured shift was compared for Ge.", "limits": "There is no silicon channel, gate metal or fixed charge, and the layer was put at the interface by hand. The potentials have no explicit long-range electrostatics. PET-MAD's energies favour large dipoles more than r²SCAN's do, so it probably exaggerates differences between layers. The slab's free faces can set its gap. The melt's height is fixed by an assumed volume for each oxide, which the added thickness mostly repeats.", "note": "This is one small glass. Its step scatters from glass to glass by 0.6 to 1.2 V, depending on the layer, so only the mean of many is a prediction. A state's shares are as the DFT code divides it among the atoms, and another division would give other shares.", "zero_of_the_shifts": "The blank only adds HfO₂ to HfO₂, which should shift nothing, yet its vacuum step lies 0.26 ± 0.05 V from that of the stack with no layer, for an unknown cause. So the zero of these shifts is unsure by about that much, and those from the blank were mostly more negative than the measured ones. This layer's mean shift is negative from the blank and positive from the stack with no layer, so the calculation doesn't show which way it moves a threshold.", "threshold_shift_of_all_cells_V": {"mean": -0.193, "standard_error": 0.07, "cells": 127, "mean_from_the_stack_with_no_layer": 0.063}, "r2SCAN": {"vacuum_step_hafnia_less_silica_eV": -1.422, "slab_gap_eV": 3.482, "highest_filled_state_shares": {"O": 0.94, "Si": 0.0, "Hf": 0.06, "Ge": 0.0, "Mg": 0.0}, "lowest_empty_state_shares": {"O": 0.56, "Si": 0.02, "Hf": 0.05, "Ge": 0.35, "Mg": 0.02}, "threshold_shift_V": -0.001, "largest_force_left_eV_per_angstrom": 0.063, "dopants": {"Ge": {"effective_coordination_number": 3.78, "oxygen_bond_angstrom": 1.749, "share_of_its_oxygens_on_Si": 0.24, "share_of_its_oxygens_on_Hf": 0.57}, "Mg": {"effective_coordination_number": 3.95, "oxygen_bond_angstrom": 2.028, "share_of_its_oxygens_on_Si": 0.12, "share_of_its_oxygens_on_Hf": 0.75}}, "Si_O_Si_bridges": 44, "oxygens_on_one_Si": 8, "O_O_bonds": 0}, "structure_from_the_learned_potentials": {"cell_angstrom": [10.5, 10.5, 29.0], "elements": "O O Si O O O O O O Si Si O Si Si Si O O O Si O O O Si O O O Si Si O O Si O O O Si O Si O O Si O O O O O Si O Si O Si Si O O Si Si Si O O O O O Si O O O O Si Si O O O O Hf Hf O Hf O O Hf O Hf O O Hf Hf O Hf O Hf O O O O O O Hf O O O O O Hf O Hf O O Hf Hf O O Hf O O O O O O O O O Hf O O O O Hf O O Hf Hf Hf O O Hf O Hf Hf O O O O O Hf O O O Ge Ge O Ge Mg O O Ge O O Ge O O O O O Ge O Mg O", "tags": "1000010001111101010001000001111010010001110111011001110010010001001010101112121211112221212222111111221111212121222121221211221211112222222211221111111111111111111111", "positions_angstrom": [[5.446, 4.261, 10.233], [2.27, 1.735, 8.461], [4.449, 5.534, 6.263], [8.019, 7.15, 5.271], [8.524, 3.012, 6.495], [0.519, 4.551, 10.556], [5.318, 6.712, 5.522], [0.569, 9.319, 8.711], [6.514, 10.289, 7.761], [2.771, 0.765, 9.635], [2.226, 8.015, 12.047], [5.782, 8.395, 9.769], [9.083, 1.202, 12.026], [1.395, 0.451, 12.22], [6.81, 8.898, 8.578], [5.121, 6.088, 17.992], [5.598, 1.404, 5.898], [8.314, 9.054, 9.184], [6.651, 0.181, 6.163], [6.735, 7.722, 7.468], [9.37, 0.597, 7.914], [6.852, 5.409, 15.717], [8.494, 4.187, 7.608], [1.124, 5.967, 8.386], [9.398, 8.479, 6.962], [2.342, 7.92, 7.24], [1.857, 1.486, 6.873], [9.616, 3.768, 10.29], [3.953, 1.433, 10.52], [3.97, 3.615, 12.187], [6.551, 1.541, 13.708], [7.057, 4.287, 8.308], [4.829, 6.34, 11.589], [2.818, 5.676, 6.169], [5.484, 4.293, 8.653], [2.632, 1.367, 12.825], [4.62, 2.615, 6.396], [8.17, 0.663, 5.726], [8.886, 5.684, 7.192], [5.139, 7.956, 11.218], [8.587, 10.192, 11.64], [8.499, 7.332, 11.444], [1.88, 10.378, 6.641], [3.644, 8.561, 11.427], [9.473, 2.243, 10.836], [1.504, 5.699, 9.982], [4.791, 5.529, 7.858], [4.265, 4.861, 11.135], [6.141, 8.622, 12.312], [1.972, 9.331, 7.874], [1.638, 6.504, 6.92], [8.527, 4.703, 11.114], [1.146, 3.844, 14.527], [8.399, 5.888, 12.249], [9.27, 1.555, 6.591], [6.573, 7.714, 5.849], [1.506, 7.035, 10.947], [0.367, 1.914, 6.314], [4.869, 4.063, 5.663], [8.351, 8.566, 14.039], [4.868, 2.918, 7.997], [9.285, 6.987, 6.309], [3.149, 9.836, 8.866], [5.271, 1.235, 12.742], [9.59, 3.572, 8.636], [6.321, 9.27, 5.376], [3.987, 1.945, 12.072], [9.541, 9.507, 8.218], [1.492, 0.653, 10.623], [3.066, 2.214, 6.076], [2.994, 5.086, 10.164], [0.346, 6.641, 5.918], [4.98, 4.736, 19.635], [8.228, 4.576, 19.604], [8.187, 6.208, 18.19], [3.126, 0.702, 22.192], [6.451, 0.526, 20.121], [8.376, 9.793, 21.713], [4.928, 9.791, 19.579], [6.625, 7.388, 23.727], [9.966, 1.288, 18.052], [9.934, 0.197, 16.124], [10.287, 0.399, 19.904], [6.754, 1.723, 18.512], [10.126, 5.949, 22.203], [3.122, 4.575, 23.677], [8.379, 3.284, 23.3], [9.387, 7.954, 16.284], [4.877, 8.536, 23.297], [6.446, 3.351, 19.731], [1.377, 7.065, 21.911], [4.874, 1.82, 21.907], [4.876, 7.067, 21.909], [3.124, 9.825, 23.66], [1.579, 7.568, 16.52], [10.344, 6.826, 17.593], [0.217, 2.636, 16.707], [9.803, 5.401, 16.102], [6.144, 8.404, 18.931], [10.164, 5.266, 19.827], [10.124, 7.387, 23.726], [3.126, 5.948, 22.203], [3.078, 0.456, 20.035], [1.549, 4.419, 19.585], [6.985, 0.412, 14.785], [3.566, 3.476, 18.908], [6.625, 5.952, 22.2], [2.958, 1.676, 18.304], [10.13, 2.135, 23.72], [1.614, 5.564, 17.922], [8.376, 8.539, 23.298], [3.849, 4.673, 15.25], [8.381, 4.544, 21.72], [1.38, 1.819, 21.901], [1.371, 9.791, 21.713], [1.465, 0.268, 17.853], [6.628, 9.831, 23.669], [3.21, 8.55, 18.917], [4.881, 9.792, 21.714], [10.131, 4.577, 23.678], [1.326, 9.629, 19.592], [3.126, 2.132, 23.727], [4.84, 0.787, 18.139], [8.616, 3.248, 15.002], [4.871, 4.541, 21.721], [4.875, 3.284, 23.302], [8.697, 2.771, 18.733], [6.626, 4.578, 23.671], [3.17, 6.926, 17.784], [8.226, 9.748, 15.905], [8.41, 6.612, 14.938], [3.173, 5.777, 20.034], [8.374, 7.068, 21.909], [10.128, 0.7, 22.194], [6.626, 2.138, 23.723], [1.376, 8.535, 23.298], [6.626, 0.702, 22.195], [3.128, 7.385, 23.729], [10.125, 9.829, 23.668], [8.377, 1.819, 21.907], [0.32, 8.059, 19.04], [6.888, 7.944, 16.306], [1.379, 3.284, 23.299], [1.376, 4.54, 21.718], [2.456, 9.781, 14.94], [6.389, 3.052, 17.069], [10.175, 3.778, 15.559], [6.66, 7.136, 17.861], [2.46, 7.272, 13.502], [7.001, 3.667, 15.604], [5.169, 6.07, 14.858], [1.186, 2.58, 19.052], [3.978, 7.371, 15.871], [7.911, 8.727, 12.333], [9.539, 5.878, 13.429], [2.789, 2.055, 16.189], [2.669, 3.517, 15.294], [7.851, 1.873, 12.793], [7.106, 6.036, 13.27], [1.358, 9.337, 12.388], [8.025, 0.382, 17.684], [6.652, 5.813, 20.149], [2.536, 8.105, 15.086], [6.037, 2.943, 14.362], [1.334, 0.505, 15.827], [0.004, 1.019, 12.852]]}, "structure_after_r2SCAN": {"cell_angstrom": [10.5, 10.5, 29.0], "elements": "O O Si O O O O O O Si Si O Si Si Si O O O Si O O O Si O O O Si Si O O Si O O O Si O Si O O Si O O O O O Si O Si O Si Si O O Si Si Si O O O O O Si O O O O Si Si O O O O Hf Hf O Hf O O Hf O Hf O O Hf Hf O Hf O Hf O O O O O O Hf O O O O O Hf O Hf O O Hf Hf O O Hf O O O O O O O O O Hf O O O O Hf O O Hf Hf Hf O O Hf O Hf Hf O O O O O Hf O O O Ge Ge O Ge Mg O O Ge O O Ge O O O O O Ge O Mg O", "tags": "1000010001111101010001000001111010010001110111011001110010010001001010101112121211112221212222111111221111212121222121221211221211112222222211221111111111111111111111", "positions_angstrom": [[5.44, 4.251, 10.234], [2.27, 1.735, 8.461], [4.449, 5.534, 6.263], [8.019, 7.15, 5.271], [8.524, 3.012, 6.495], [0.529, 4.608, 10.552], [5.318, 6.712, 5.522], [0.569, 9.319, 8.711], [6.514, 10.289, 7.761], [2.806, 0.768, 9.624], [2.313, 8.029, 12.013], [5.79, 8.386, 9.75], [9.186, 1.184, 11.9], [1.44, 0.431, 12.19], [6.81, 8.898, 8.578], [5.627, 6.103, 17.698], [5.598, 1.404, 5.898], [8.312, 9.05, 9.171], [6.651, 0.181, 6.163], [6.735, 7.722, 7.468], [9.37, 0.597, 7.914], [7.358, 5.406, 15.585], [8.494, 4.187, 7.608], [1.124, 5.967, 8.386], [9.398, 8.479, 6.962], [2.342, 7.92, 7.24], [1.857, 1.486, 6.873], [9.666, 3.776, 10.266], [3.992, 1.423, 10.524], [4.006, 3.598, 12.212], [6.706, 1.544, 13.599], [7.057, 4.287, 8.308], [4.895, 6.344, 11.604], [2.818, 5.676, 6.169], [5.484, 4.293, 8.653], [2.663, 1.351, 12.813], [4.62, 2.615, 6.396], [8.17, 0.663, 5.726], [8.886, 5.684, 7.192], [5.217, 7.962, 11.222], [8.744, 10.174, 11.473], [8.569, 7.3, 11.271], [1.88, 10.378, 6.641], [3.736, 8.597, 11.424], [9.649, 2.243, 10.77], [1.534, 5.73, 9.979], [4.791, 5.529, 7.858], [4.292, 4.868, 11.162], [6.292, 8.627, 12.255], [1.972, 9.331, 7.874], [1.638, 6.504, 6.92], [8.521, 4.657, 11.055], [1.607, 3.987, 14.23], [8.491, 5.892, 12.133], [9.27, 1.555, 6.591], [6.573, 7.714, 5.849], [1.57, 7.09, 10.897], [0.367, 1.914, 6.314], [4.869, 4.063, 5.663], [8.706, 8.596, 13.818], [4.868, 2.918, 7.997], [9.285, 6.987, 6.309], [3.149, 9.836, 8.866], [5.306, 1.245, 12.803], [9.59, 3.572, 8.636], [6.321, 9.27, 5.376], [4.034, 1.921, 12.081], [9.541, 9.507, 8.218], [1.534, 0.632, 10.604], [3.066, 2.214, 6.076], [3.013, 5.094, 10.203], [0.346, 6.641, 5.918], [5.513, 4.716, 19.308], [8.755, 4.589, 19.284], [8.709, 6.252, 17.918], [3.658, 0.71, 21.856], [6.972, 0.534, 19.802], [8.907, 9.802, 21.378], [5.437, 9.814, 19.256], [7.156, 7.396, 23.391], [10.502, 1.322, 17.73], [10.436, 0.225, 15.794], [10.82, 0.417, 19.569], [7.291, 1.73, 18.222], [10.657, 5.957, 21.868], [3.653, 4.583, 23.341], [8.91, 3.293, 22.964], [9.853, 8.008, 16.082], [5.408, 8.544, 22.962], [6.996, 3.353, 19.46], [1.908, 7.074, 21.575], [5.406, 1.828, 21.571], [5.408, 7.076, 21.573], [3.655, 9.834, 23.324], [2.056, 7.649, 16.356], [10.849, 6.847, 17.382], [0.728, 2.645, 16.33], [10.285, 5.438, 15.855], [6.676, 8.438, 18.633], [10.694, 5.283, 19.484], [10.656, 7.396, 23.39], [3.657, 5.957, 21.868], [3.605, 0.494, 19.699], [2.083, 4.408, 19.253], [7.309, 0.462, 14.645], [4.072, 3.476, 18.617], [7.156, 5.96, 21.865], [3.504, 1.695, 17.933], [10.661, 2.143, 23.384], [2.11, 5.55, 17.602], [8.907, 8.547, 22.962], [4.29, 4.874, 15.085], [8.912, 4.552, 21.385], [1.911, 1.827, 21.566], [1.903, 9.799, 21.377], [1.998, 0.301, 17.506], [7.16, 9.839, 23.334], [3.742, 8.574, 18.64], [5.413, 9.8, 21.378], [10.662, 4.586, 23.342], [1.872, 9.669, 19.261], [3.657, 2.14, 23.391], [5.377, 0.792, 17.812], [9.055, 3.255, 14.733], [5.403, 4.55, 21.385], [5.407, 3.293, 22.966], [9.227, 2.806, 18.385], [7.158, 4.586, 23.336], [3.669, 6.931, 17.532], [8.719, 9.807, 15.642], [8.833, 6.672, 14.817], [3.703, 5.791, 19.687], [8.906, 7.076, 21.573], [10.659, 0.708, 21.858], [7.157, 2.146, 23.387], [1.908, 8.543, 22.962], [7.157, 0.71, 21.859], [3.66, 7.394, 23.394], [10.657, 9.837, 23.333], [8.909, 1.827, 21.571], [0.876, 8.052, 18.828], [7.342, 7.911, 16.016], [1.91, 3.292, 22.964], [1.908, 4.548, 21.382], [2.961, 9.842, 14.706], [6.831, 3.072, 16.836], [10.63, 3.83, 15.246], [7.155, 7.136, 17.598], [2.597, 7.264, 13.431], [7.453, 3.683, 15.369], [5.72, 6.198, 14.625], [1.703, 2.587, 18.687], [4.458, 7.467, 15.64], [8.072, 8.717, 12.175], [9.723, 5.866, 13.202], [3.317, 2.188, 15.858], [3.134, 3.693, 15.018], [7.881, 1.842, 12.53], [7.262, 6.124, 13.2], [1.418, 9.327, 12.386], [8.563, 0.389, 17.415], [7.166, 5.827, 19.809], [2.981, 8.177, 14.917], [6.36, 3.017, 14.203], [1.838, 0.651, 15.473], [0.05, 1.003, 12.808]]}, "run_times": ["melt and quench of 2 cells with the learned potential PET-MAD, 64 runs (166 atoms): 1,960 to 6,501 s each on 4 vCPUs (AMD EPYC, Intel Xeon).", "r²SCAN relaxation, 128 runs (166 atoms): 92 to 930 s each on 16 vCPUs (AMD EPYC, Intel Xeon).", "HSE06 single point, 4 runs (166 atoms): 463 to 975 s each on 16 vCPUs (AMD EPYC, Intel Xeon)."]}